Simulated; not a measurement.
{"film": "amorphous In–Ga–Zn oxide (In:Ga:Zn = 10:1:1)", "defect": "a proton", "series": "Protons in whole cells of amorphous In–Ga–Zn oxides, from film to film", "method": "Plane-wave PAW DFT in our DFT code, at the one k-point (¼, ¼, ¼) and at the film's own fixed lattice. r²SCAN found the structures, with the middle of a smooth cutoff at 330 eV in the searches and then at 540 eV. HSE06, DD-PBE0 and HISS are single points at those structures, at 510 eV. DD-PBE0 has 1/ε∞ = 0.25 of exact exchange, by the film's calculated ε∞, and HISS is a double range-separated hybrid. An even number of electrons was relaxed without spin, and then tested for a lower magnetic state in r²SCAN, but not in the hybrids. \"HSE06, relaxed\" has each structure converged again in HSE06. The search alone was at the k-point (½, ½, ½). A site is named by the metals about its O in the perfect film. The proton was relaxed from three starts on every O, and from more on the lower ones, with no anneal of the film. The hydride was relaxed in holes throughout the cell, and again about the lowest. A minimum or a hop wasn't kept if its atoms that move over 0.5 Å are 20 or more, and form a chain across the cell, and so join their own images. A glass can relax for good when it's disturbed. So at low or limiting minima the defect was undone and the film relaxed, and any gain of over 0.05 eV was added back there, and at each minimum that is nearer to that film than to the first. That test can miss a gain, so a low site may still owe some of its depth to one. It can also find a gain that a form hadn't taken, which puts that form too high. At −1, H was also searched throughout the cell as a hydroxyl beside two electrons that metals trap, mostly by drawing two metals together as the O between them made way. That search was at (¼, ¼, ¼), and passed over any form whose undoing left the glass itself lower. Each such form has its own correction for images. It had no hops, so how fast it arises is unknown. Hops between those minima were then tried in rounds, the likeliest to carry the flow first, by nudged elastic bands or from guessed saddles, and each saddle was converged and relaxed down both sides. It gets the lesser of their gains, and lies no lower than either. A converged elastic band also joins its own ends, at its top, and a low one that failed to was run longer, with twice the images. A band can step over a narrow saddle or a gain, or pass through a minimum or a hop that spans the cell, and so may join its ends too low. The search paired only minima whose O lie within 3.5 Å in the perfect film, and tried at most two hops between two O. But the film can shift two O together, so a last stage also allowed pairs whose O lie further apart, and any hop that was guessed to be low. It tried those that were likely to lower the way across, in up to six rounds. The long-range barrier is the top of the lowest way that was found from a site to its own periodic image, over the cell's lowest site, without the zero-point energy. The diffusivity D is that of one defect in equilibrium on the whole periodic network, as the mean of three axes. The search aims at the lowest way in any direction, so D is often that of one channel, which repeats from cell to cell. Rates are from harmonic transition-state theory with quantum modes and no thermal expansion, times Skodje and Truhlar's tunnelling factor for a parabolic barrier. A prefactor is one saddle's rate divided by exp(−barrier/kT), so it includes the zero-point energy, which the barrier leaves out. Every method's rate has r²SCAN's prefactor, in which any other mode within 15 cm⁻¹ of zero counts as 15. The modes are the whole cell's, at the search's settings. A site's share of the time includes its vibrations' free energy, and a rate from the lowest site counts only for that site's share. Only the sites and saddles that matter most were converged at 540 eV, and have their own hybrids and modes. The rest keep the search's energies, moved as those moved on average, though a hybrid can reorder them by a few tenths of an eV. A linear fit of ours, of the hybrids' energies to interatomic distances, then picked any further minima of charge +1 that a hybrid might put under the lowest, and up to three of those were converged too. One was passed over if it lay in another relaxed film, or if its own or a neighbour's undoing showed a gain in r²SCAN, or by that fit one of over half its depth in a hybrid. No value is the fit's. It also picked saddles to converge, where their assumed heights made a hybrid's way across seem too low or too high. A step's free energy is never taken as lower than that of either end. Where unconverged minima more than halved D in that way, the weightiest were converged too. A missed hop would make D too low, and a missed deeper site too high. A real film also has rarer and deeper sites than one cell, and other defects that trap, so fewer defects should move more slowly there. A formation energy has the Fermi level at the same method's conduction edge, with the atoms at rest, counts O from ½O₂ and H from ½H₂, and has Kumagai and Oba's correction for a charge's images, as the mean over the cell's converged structures at that charge. The level is the Fermi level at which the lowest forms that were found at the two charges tie, wherever they lie in the cell. It's counted from that edge, so one in the gap is negative. D at the edge is for the Fermi level at the conduction edge, if the proton freely becomes the cell's lowest hydride or, where that was searched, its lowest hydroxyl beside two trapped electrons, which are assumed not to move. It counts H's own three modes in each. A hydride can in fact hop, which may raise it by several decades where the (+1/−1) level is in the gap, while a lower form at −1 would lower it. In, Ga and Zn count as bonded to O within 2.65, 2.35 and 2.5 Å, and to H within 2.45, 2.2 and 2.25. A bond to O is broken or made if it passes that by 0.15 Å on both sides.", "film's_making": "The film is modelled by 7 cubic, periodic and stoichiometric cells of 177 atoms, with no surface and no hydrogen of their own. A learned potential cooled each from a melt, at 30 K/ps from 1,900 to 700 K, at no pressure. Most compositions were cooled more slowly, but those like this one then tend to crystallise. 1 more of this film's cells was dropped for beginning to crystallise. r²SCAN relaxed the cells to zero pressure, though a cube keeps a shear stress of about 1 GPa, and aged them: it put a vacancy (neutral, and +2) or a proton at each O, or a hydride beside each metal atom, relaxed, undid that and relaxed again, and kept any form that was over 0.04 eV lower with no O–O or metal–metal bond. A wider search can still find lower ones. A sputtered or ALD film isn't made so, and its structure may differ.", "known_errors": "In six cells of different compositions, r²SCAN's search went on with more starts at every O and about 70% more hops, but within its limits on which minima it pairs. That moved the barrier by at most 0.04 eV (3%), and D at 300 °C by at most 0.4 of a decade. An anneal by a learned potential, of 32 ps at up to 900 K, then led to a deeper site in two, by 0.12 and 0.18 eV (9 and 15% of the barrier, and about a decade in D), or in all six, by up to 0.5, if changes that span the cell count. In 14 cells the lowest site and the two weightiest saddles were converged again in a cell eight times as large, in r²SCAN at the lower cutoff and with no new search. The heights of 27 saddles moved by 0.12 eV (root mean square; 9% of the mean barrier), and by up to 0.3, while 1 didn't converge. None of those cells was of lowered density. Some of a site's depth in a hybrid may be a gain of the film's that r²SCAN lacks. The remaining tests were of single hops in such films. At the full cutoff and with opposite finite differences, 12 hops' r²SCAN prefactors moved by 0.08 of a decade (root mean square; 20%), but the harmonic approximation itself wasn't tested. At the same structures, 31 r²SCAN barriers differed in VASP by 0.05 eV (root mean square; 6%). Against the RPA at the same structures, 36 barriers of defects with H were on average 12% lower in r²SCAN, and 7 to 8% in HSE06 and DD-PBE0, while HISS's scattered by 12%. For 24 of bare vacancies, the root mean square difference was 5% in HSE06 and DD-PBE0, 10% in r²SCAN and 14% in HISS.", "lab_check": "For H⁺ in crystalline In₂O₃, HSE06's diffusivity at 450 °C was 6 times the measured one, within our bar of 30 times, but its activation energy was 44% (0.21 eV) too high, which misses our bar of 25%. In amorphous InGaZnO₄, HSE06's diffusivity (a geometric mean of eight cells) was off from four measured ones by a factor of 12 (from the logarithms' root mean square), within the bar of 30, being about 12 times too low at 100 °C and 19 times too high at 400. Its activation energy was 54% (0.44 eV) over the slope through those four, which misses the bar of 25%, and the other methods' were 46 to 68% over. The search was widened after the first comparison, in which HSE06 had a factor of 14 and 61%. The four are from one study, by way of a later paper's figure, of films rich in H whose ratio we took to be 1:1:1, and don't lie on one line: deuterium's slope up to 200 °C is 0.89 eV, and H's from 300 °C is 1.29. In crystalline ZnO, where we set no bar as measured slopes disagree, HSE06's diffusivity at 300 °C was about 85 times two measured ones, which traps may lower. Models of films' anneals and transistors' drift that were built on like calculations have missed their tests against measurements.", "cell": {"name": "cell 4", "atoms": "In60 Ga6 Zn6 O105", "side_Å": 13.36, "film's_density_g/cm³": 6.57, "defects_per_cm³": "4e+20"}, "search": "469 relaxations and 376 tried hops (16 of them in the last stage) gave 283 minima and 305 saddles that were kept. Of those, 6 sites and 17 tops were converged at 540 eV and kept, which in r²SCAN at 300 °C have 100% of the defect's time and 74% of the resistance. The main ones are given.", "lowest_sites": [{"site": "O 97 (In3)", "hydrogen": [{"nearest_O_Å": 0.974, "next_O_Å": 2.02, "between_those_O_Å": 2.83, "nearest_O's_metals": "In at 2.21 Å (6 O), In at 2.27 Å (6 O), In at 2.34 Å (6 O)", "Bader_charge_e": 0.59}], "film's_change": {"furthest_move": "O by 2.80 Å", "move_over_0.5_Å": "8 O and 2 In", "bonds_broken": "4 In–O and 1 Zn–O", "bonds_made": "9 In–O"}, "over_the_lowest_eV": {"r²SCAN": 0.0, "HSE06": 0.04, "DD-PBE0": 0.04, "HISS": 0.18, "HSE06, relaxed": 0.03}, "share_of_the_defect's_time_in_r²SCAN": {"100 °C": "100%", "400 °C": "99%"}, "notes": ["This site came from another search of the cell, and was added once this one had ended. No hop from it or form at −1 about it was tried here, so the long-range barrier and D hold only once it's in equilibrium with the other sites. The lowest way out of it that a search at a single site found was 1.46 eV high in r²SCAN.", "With this form undone and the film converged, the film gains 0.07 eV in r²SCAN, 0.00 eV in HSE06, 0.00 eV in DD-PBE0 and −0.02 eV in HISS. Only a gain in the search's r²SCAN is added back.", "Here or in a minimum beside it the film itself has relaxed for good, for which 0.08 eV, from the search, was added to every method's energy."]}, {"site": "O 121 (In3)", "hydrogen": [{"nearest_O_Å": 1.002, "next_O_Å": 1.63, "between_those_O_Å": 2.62, "nearest_O's_metals": "In at 2.12 Å (6 O), In at 2.27 Å (5 O), In at 2.31 Å (6 O)", "Bader_charge_e": 0.63}], "film's_change": {"furthest_move": "O by 0.31 Å"}, "over_the_lowest_eV": {"r²SCAN": 0.14, "HSE06": 0.09, "DD-PBE0": 0.09, "HISS": 0.2, "HSE06, relaxed": 0.09}, "share_of_the_defect's_time_in_r²SCAN": {"100 °C": "0%", "400 °C": "0%"}}, {"site": "O 170 (In3)", "hydrogen": [{"nearest_O_Å": 0.984, "next_O_Å": 1.75, "between_those_O_Å": 2.63, "nearest_O's_metals": "In at 2.07 Å (6 O), In at 2.26 Å (6 O)", "Bader_charge_e": 0.61}], "film's_change": {"furthest_move": "O by 1.98 Å", "move_over_0.5_Å": "5 O and 2 In", "bonds_broken": "4 In–O", "bonds_made": "3 In–O"}, "over_the_lowest_eV": {"r²SCAN": 0.17, "HSE06": 0.0, "DD-PBE0": 0.0, "HISS": 0.0, "HSE06, relaxed": 0.0}, "share_of_the_defect's_time_in_r²SCAN": {"100 °C": "0%", "400 °C": "1%"}}], "lowest_way_across_in_r²SCAN": {"steps": 21, "sites": "O 80 (In4), O 109 (In2Zn), O 78 (In4), O 144 (In3Zn), O 176 (In4), O 143 (In4), O 170 (In3), O 154 (In2Ga), O 133 (In4), O 169 (In3), O 105 (In4), O 80 (In4)"}, "limiting_steps": [{"step": "the proton moves to another O", "top": "a saddle", "sites": ["In4", "In3Zn"], "H_moves_Å": 1.0, "film's_change": {"furthest_move": "O by 0.43 Å"}, "hydrogen": [{"nearest_O_Å": 1.175, "next_O_Å": 1.28, "between_those_O_Å": 2.42, "nearest_O's_metals": "Zn at 2.17 Å (4 O), In at 2.20 Å (6 O), In at 2.32 Å (6 O), In at 2.59 Å (6 O)", "Bader_charge_e": 0.6}], "atoms_within_3.5_Å_of_the_moving_H_xyz": "H 0.00 0.00 0.00; O 0.97 0.59 0.28; O -1.08 -0.68 0.14; Zn 1.60 -1.44 -0.13; In -1.12 0.54 1.80; O -1.27 2.30 0.58; In 0.74 2.73 -0.20; O -0.23 -1.21 2.79; In -2.46 -1.26 -1.34; O 0.71 -3.02 0.44; O 2.36 -1.22 -1.85; O -0.72 -2.17 -2.33; In -1.04 -2.64 1.62; In 2.91 0.75 1.54", "imaginary_wavenumber_cm⁻¹": 880, "over_the_lowest_site_eV": {"r²SCAN": 1.58, "HSE06": 1.48, "DD-PBE0": 1.49, "HISS": 1.6, "HSE06, relaxed": 1.49}, "prefactor_from_r²SCAN's_lowest_site_THz": {"100 °C": 2.2, "200 °C": 1.3, "300 °C": 0.9, "400 °C": 0.69}, "share_of_the_network's_resistance_in_r²SCAN": {"100 °C": "28%", "400 °C": "10%"}}, {"step": "the proton turns on its O", "top": "a saddle", "sites": ["In4"], "H_moves_Å": 1.23, "film's_change": {"furthest_move": "In by 1.19 Å", "move_over_0.5_Å": "1 In", "bonds_broken": "3 In–O", "bonds_made": "1 In–O"}, "hydrogen": [{"nearest_O_Å": 0.98, "next_O_Å": 1.81, "between_those_O_Å": 2.61, "nearest_O's_metals": "In at 2.09 Å (5 O), In at 2.18 Å (5 O), In at 2.23 Å (6 O)", "Bader_charge_e": 0.61}], "atoms_within_3.5_Å_of_the_moving_H_xyz": "H 0.00 0.00 0.00; O 0.22 0.85 -0.44; O -0.19 -1.73 -0.50; O 0.77 -0.03 2.17; In -0.20 -0.05 -2.38; O -2.14 0.35 1.24; In 1.85 1.38 0.99; In -1.53 1.98 -0.28; In 1.15 -1.95 1.46; In -2.14 -1.86 0.52; O 3.04 -0.04 -0.07; O -1.99 1.06 -2.19; Zn -1.24 -0.48 2.92; O -0.81 -2.30 2.21; O 0.34 3.03 1.56; O 1.64 0.46 -2.98", "imaginary_wavenumber_cm⁻¹": 84, "over_the_lowest_site_eV": {"r²SCAN": 1.49, "HSE06": 1.45, "DD-PBE0": 1.45, "HISS": 1.6, "HSE06, relaxed": 1.34}, "prefactor_from_r²SCAN's_lowest_site_THz": {"100 °C": 0.057, "200 °C": 0.065, "300 °C": 0.069, "400 °C": 0.072}, "share_of_the_network's_resistance_in_r²SCAN": {"100 °C": "20%", "400 °C": "7%"}}, {"step": "the proton moves to another O, with its O–H bond whole at the top", "top": "a saddle", "sites": ["In3", "In2Ga"], "H_moves_Å": 2.95, "film's_change": {"furthest_move": "In by 0.54 Å", "move_over_0.5_Å": "1 In", "bonds_made": "1 In–O"}, "hydrogen": [{"nearest_O_Å": 0.959, "next_O_Å": 2.45, "between_those_O_Å": 2.72, "nearest_O's_metals": "Ga at 1.90 Å (4 O), In at 2.20 Å (6 O)", "Bader_charge_e": 0.52}], "atoms_within_3.5_Å_of_the_moving_H_xyz": "H 0.00 0.00 0.00; O -0.53 -0.57 0.56; Ga 0.17 -2.29 0.17; O 0.68 -1.75 -1.57; O 1.64 1.03 1.53; In 0.44 2.45 0.34; In 1.87 0.05 -1.95; In -1.16 0.40 2.43; O -1.45 2.28 1.39; O 2.07 2.00 -1.02; O 0.11 0.63 -2.99; Zn -0.99 -1.02 -2.78; O 1.55 -2.44 1.32; O -2.68 1.40 -1.23; O -2.99 -0.25 1.36; In 1.94 -0.79 2.70", "imaginary_wavenumber_cm⁻¹": 551, "over_the_lowest_site_eV": {"r²SCAN": 1.45, "HSE06": 1.42, "DD-PBE0": 1.42, "HISS": 1.56, "HSE06, relaxed": 1.42}, "prefactor_from_r²SCAN's_lowest_site_THz": {"100 °C": 0.21, "200 °C": 0.22, "300 °C": 0.23, "400 °C": 0.24}, "share_of_the_network's_resistance_in_r²SCAN": {"100 °C": "8%", "400 °C": "13%"}, "sets_the_barrier_in": ["HISS"]}, {"step": "the proton moves to another O", "top": "a saddle", "sites": ["In4", "In4"], "H_moves_Å": 1.82, "film's_change": {"furthest_move": "O by 0.70 Å", "move_over_0.5_Å": "2 O and 1 In", "bonds_broken": "1 In–O"}, "hydrogen": [{"nearest_O_Å": 1.231, "next_O_Å": 1.23, "between_those_O_Å": 2.35, "nearest_O's_metals": "In at 2.12 Å (5 O), In at 2.14 Å (4 O)", "Bader_charge_e": 0.6}], "atoms_within_3.5_Å_of_the_moving_H_xyz": "H 0.00 0.00 0.00; O -0.10 -0.23 -1.20; O 0.78 0.12 0.95; In 1.79 0.69 -0.94; In -0.32 -2.29 -0.63; O -2.59 -0.05 0.86; O -0.48 -2.46 1.40; In 1.11 1.92 2.06; In 1.09 -1.29 2.53; O 1.10 2.29 -2.06; O -2.22 -1.90 -1.63; O -0.79 1.47 2.93; O 2.65 2.18 0.39; O -2.49 1.84 -1.53; In -0.83 1.90 -2.79; In -3.29 0.01 -1.13", "imaginary_wavenumber_cm⁻¹": 1164, "over_the_lowest_site_eV": {"r²SCAN": 1.55, "HSE06": 1.45, "DD-PBE0": 1.46, "HISS": 1.63, "HSE06, relaxed": 1.43}, "prefactor_from_r²SCAN's_lowest_site_THz": {"100 °C": 18.0, "200 °C": 7.1, "300 °C": 4.1, "400 °C": 2.9}, "share_of_the_network's_resistance_in_r²SCAN": {"100 °C": "1%", "400 °C": "2%"}, "sets_the_barrier_in": ["r²SCAN", "HSE06", "DD-PBE0", "HSE06, relaxed"]}], "long-range_barrier_eV": {"r²SCAN": 1.55, "HSE06": 1.45, "DD-PBE0": 1.46, "HISS": 1.56, "HSE06, relaxed": 1.43}, "its_range_across_methods": {"eV": 0.13, "percent_of_their_mean": 9}, "that_barrier_plus_the_lowest_site's_formation_energy_eV": {"r²SCAN": -0.24, "HSE06": -0.17, "DD-PBE0": 0.14, "HISS": 0.17, "HSE06, relaxed": -0.14}, "level_(+1/−1)_between_the_lowest_forms,_with_H⁻_alone_at_−1,_from_the_conduction_edge_eV": {"r²SCAN": 1.38, "HSE06": 1.15, "DD-PBE0": 0.85, "HISS": 0.74, "HSE06, relaxed": 1.11}, "that_level_with_the_lower_of_H⁻_and_a_hydroxyl_beside_two_trapped_electrons_eV": {"r²SCAN": 1.12, "HSE06": 0.94, "DD-PBE0": 0.64, "HISS": 0.71, "HSE06, relaxed": 0.89}, "methods_agree_on_that_one's_sign": true, "diffusivity": {"100 °C": {"log10_of_D_in_cm²/s": {"r²SCAN": -23.1, "HSE06": -21.5, "DD-PBE0": -21.6, "HISS": -22.4, "HSE06, relaxed": -21.2}, "range_in_decades": 1.9, "log10_of_D_at_the_edge": "the same", "proton's_over_deuteron's_in_r²SCAN": 1.9}, "200 °C": {"log10_of_D_in_cm²/s": {"r²SCAN": -18.8, "HSE06": -17.6, "DD-PBE0": -17.7, "HISS": -18.2, "HSE06, relaxed": -17.4}, "range_in_decades": 1.4, "log10_of_D_at_the_edge": "the same", "proton's_over_deuteron's_in_r²SCAN": 1.7}, "300 °C": {"log10_of_D_in_cm²/s": {"r²SCAN": -16.0, "HSE06": -15.1, "DD-PBE0": -15.1, "HISS": -15.5, "HSE06, relaxed": -14.9}, "range_in_decades": 1.1, "log10_of_D_at_the_edge": "the same", "proton's_over_deuteron's_in_r²SCAN": 1.6}, "400 °C": {"log10_of_D_in_cm²/s": {"r²SCAN": -14.1, "HSE06": -13.3, "DD-PBE0": -13.3, "HISS": -13.6, "HSE06, relaxed": -13.2}, "range_in_decades": 0.9, "log10_of_D_at_the_edge": "the same", "proton's_over_deuteron's_in_r²SCAN": 1.5}}, "Arrhenius_fit_of_D": {"activation_energy_eV": {"r²SCAN": 1.5, "HSE06": 1.37, "DD-PBE0": 1.37, "HISS": 1.45, "HSE06, relaxed": 1.33}, "log10_of_D0_in_cm²/s": {"r²SCAN": -2.8, "HSE06": -3.0, "DD-PBE0": -3.1, "HISS": -2.7, "HSE06, relaxed": -3.2}}, "notes": ["The defect was undone at 71 minima of charge +1, and gains of up to 0.08 eV were added back at 1 of all 283.", "The last stage ended with some hops still worth trying.", "At 1 of the converged sites and tops the run in relaxed HSE06 failed or moved away, so the HSE06 single point stands in, plus the others' mean change on relaxing."], "run_times": ["rough r²SCAN relaxations of a search, in our DFT code, 17 runs (177 atoms): 33 to 471 s each on 8 vCPUs (AMD EPYC, Intel Xeon).", "rough r²SCAN searches for saddles, from guesses or nudged elastic bands, with their descents, in our DFT code, 120 runs (178 atoms): 33 to 116 s each on one H200.", "rough r²SCAN relaxations of a search, in our DFT code, 58 runs (177 atoms): 7 to 17 s each on one H200.", "rough r²SCAN searches for saddles, from guesses or nudged elastic bands, with their descents, in our DFT code, 16 runs (178 atoms): 158 to 561 s each on 8 vCPUs (AMD EPYC, Intel Xeon).", "rough r²SCAN relaxations of a search, in our DFT code (177 atoms): 23 s on one H100.", "r²SCAN relaxation and single point, in our DFT code, 6 runs (178 atoms): 14 to 22 s each on one H200.", "single points in HSE06, DD-PBE0, HISS, with the search for lower states, in our DFT code, 14 runs (178 atoms): 40 to 55 s each on one H200.", "HSE06 relaxation and single point, in our DFT code, 6 runs (178 atoms): 24 to 28 s each on one H200.", "the whole cell's rough r²SCAN force constants, by finite differences, in our DFT code, 13 runs (178 atoms): 149 to 200 s each on one H200.", "r²SCAN saddle search and single point, in our DFT code, 8 runs (178 atoms): 14 to 22 s each on one H200.", "HSE06 saddle search and single point, in our DFT code, 8 runs (178 atoms): 30 to 44 s each on one H200.", "the molecule H₂ in each method, in our DFT code (2 atoms): 65 s on one H200.", "r²SCAN saddle search and single point, in our DFT code, 8 runs (178 atoms): 227 to 369 s each on 8 vCPUs (AMD EPYC, Intel Xeon).", "single points in HSE06, DD-PBE0, HISS, with the search for lower states, in our DFT code, 10 runs (177 to 178 atoms): 43 to 72 s each on one H100.", "HSE06 saddle search and single point, in our DFT code, 7 runs (178 atoms): 34 to 74 s each on one H100.", "the whole cell's rough r²SCAN force constants, by finite differences, in our DFT code, 9 runs (178 atoms): 159 to 208 s each on one H100.", "r²SCAN relaxation and single point, in our DFT code, 2 runs (177 to 178 atoms): 14 to 17 s each on one H100.", "HSE06 relaxation and single point, in our DFT code (178 atoms): 29 s on one H100."]}